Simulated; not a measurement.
{"formula": "Cd3ZnO4", "space_group": "P-43m", "property": "spin–orbit splittings at the band edges", "method": {"name": "r²SCAN with spin–orbit coupling", "program": "dft", "known_error": "In our tests on 11 semiconductors with no atom heavier than tellurium, r²SCAN's split-off energies were typically 5% under the measured ones (in Carrier and Wei, arXiv:cond-mat/0403409), while its gaps are usually too narrow, and its spin splittings have had only one test against measurement (Sakano et al., arXiv:1205.3005)."}, "notes": ["The bands, and so the gap, were made self-consistent with spin–orbit coupling, with no atom moved.", "The remaining notes are on the crystal's structure and ground state.", "The gap of an oxide of Zn, Cd, In or tetravalent Sn in r²SCAN is often half the real one."], "caution": "The crystal's structure or ground state is in some doubt; see the notes after the results.", "values": {"r²SCAN_gap_without_the_coupling_eV": 0.2, "r²SCAN_gap_with_the_coupling_eV": 0.17, "valence_top_at": "Γ", "conduction_bottom_at": "Γ", "valence_split_off_energy_eV": 0.045, "valence_spin_splitting_meV": 0, "valence_spin_splitting_coefficient_α_eV_Å": "under 0.05", "conduction_spin_splitting_meV": 0, "conduction_spin_splitting_coefficient_α_eV_Å": "under 0.05"}, "measured": ["Measured on ZnCd3O4 (alloy, Fm-3m): optical gap 2.8 eV."], "structure": {"cell": {"a": 4.935}, "sites": [["Cd", "3c", 0, 0.5, 0.5], ["Zn", "1a", 0, 0, 0], ["O", "4e", 0.2317, 0.2317, 0.2317]], "relaxed_in": "r²SCAN", "starting_structure": "a calculated one from the Alexandria database"}, "ground_state": {"method": "r²SCAN", "program": "dft", "energy_above_hull_meV_per_atom": 85, "magnetic_order": "none"}, "notes_on_the_results": {"notes": ["Without the coupling, the valence edge at Γ is a threefold level. With it, the edge there is twofold, counting spins, and a fourfold level lies 45 meV lower, which is the split-off energy. The coupling has the reverse of its sign in p orbitals, so papers often give this energy a minus sign.", "Without the coupling, the conduction edge isn't a threefold level that lies clear of the other bands, so it gets no split-off energy.", "Spins at the valence edge: the band's two branches lie within 1 meV of each other. Near Γ they have no splitting that is linear in k, or one with a coefficient under 0.05 eV Å.", "Spins at the conduction edge: the band's two branches lie within 1 meV of each other. Near Γ they have no splitting that is linear in k, or one with a coefficient under 0.05 eV Å.", "The remaining notes are on the crystal's structure and ground state.", "Another structure of this formula, one from Alexandria in space group Pmn2_1, lies 22 meV per atom below the crystal."]}, "run_times": {"this_property": ["r²SCAN+SOC single point with band energies (8 atoms, 128 k-points, with a search for the band edges over many further k-points): 12 s on 16 vCPUs (AMD EPYC)."]}}